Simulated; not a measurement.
{"material": "amorphous SiO₂/largely crystalline HfO₂ with an oxide layer of 75% Ga and 25% Be", "family": "dipole layers between amorphous silica and largely crystalline hafnia", "design": {"dopant": "Be", "codopant": "Ga", "share": 75}, "added_cations_1e14_per_cm2": {"Be": 1.81, "Ga": 5.44}, "method": "Learned potentials made this structure. NEP89 quenched the two films, and PET-MAD relaxed them, and then, with every mass set to 25 u, melted the middle of the stack at 5000 K, held it at 3200 K for 4.5 ps, cooled it to 1400 K in 9 ps and then to 100 K, and relaxed it. r²SCAN at 500 eV (PAW, Γ point, dipole correction) then relaxed it for up to 12 steps, towards 0.12 eV/Å. Atoms tagged 0 stayed where the potentials put them, and those tagged 2 moved as one body. The undoped stacks' and crystalline oxides' values were calculated beforehand in the DFT code, with the same PAW files. A threshold shift is the vacuum step of a blank, which is the same stack with a layer of HfO₂, less this stack's.", "check_against_measurements": "This method missed its check: for six elements, differences between mean shifts were 0.32 V off, where 0.25 was allowed and predicting no change gives 0.44. That supports a large change's direction, and not its size. The other quantities are unchecked. No measured shift was compared for Be. No measured shift was compared for Ga.", "limits": "There is no silicon channel, gate metal or fixed charge, and the layer was put at the interface by hand. The potentials have no explicit long-range electrostatics. PET-MAD's energies favour large dipoles more than r²SCAN's do, so it probably exaggerates differences between layers. The slab's free faces can set its gap. The melt's height is fixed by an assumed volume for each oxide, which the added thickness mostly repeats.", "note": "This is one small glass. Its step scatters from glass to glass by 0.6 to 1.2 V, depending on the layer, so only the mean of many is a prediction. A state's shares are as the DFT code divides it among the atoms, and another division would give other shares.", "zero_of_the_shifts": "The blank only adds HfO₂ to HfO₂, which should shift nothing, yet its vacuum step lies 0.26 ± 0.05 V from that of the stack with no layer, for an unknown cause. So the zero of these shifts is unsure by about that much, and those from the blank were mostly more negative than the measured ones.", "threshold_shift_of_all_cells_V": {"mean": 0.163, "standard_error": 0.08, "cells": 128, "mean_from_the_stack_with_no_layer": 0.428}, "r2SCAN": {"vacuum_step_hafnia_less_silica_eV": -1.442, "slab_gap_eV": 3.941, "highest_filled_state_shares": {"O": 0.95, "Si": 0.02, "Hf": 0.0, "Ga": 0.02, "Be": 0.01}, "lowest_empty_state_shares": {"O": 0.41, "Si": 0.0, "Hf": 0.57, "Ga": 0.02, "Be": 0.0}, "threshold_shift_V": -0.464, "largest_force_left_eV_per_angstrom": 0.092, "dopants": {"Be": {"effective_coordination_number": 3.3, "oxygen_bond_angstrom": 1.601, "share_of_its_oxygens_on_Si": 0.17, "share_of_its_oxygens_on_Hf": 0.83}, "Ga": {"effective_coordination_number": 4.15, "oxygen_bond_angstrom": 1.859, "share_of_its_oxygens_on_Si": 0.67, "share_of_its_oxygens_on_Hf": 0.46}}, "Si_O_Si_bridges": 40, "oxygens_on_one_Si": 17, "O_O_bonds": 0}, "structure_from_the_learned_potentials": {"cell_angstrom": [10.5, 10.5, 29.0], "elements": "O O O O O Si O Si O O O O Si O Si O Si O Si O O O O Si O Si Si Si O Si O O O Si O Si Si O Si Si O O Si O O Si O Si O O O O O O O Si Si O O O O Si O O O O O O Si O O Si O Hf O O O O Hf Hf O O Hf O O Hf O O Hf O Hf O O O O O Hf O Hf O O O O O O O Hf O O O Hf Hf Hf O O Hf O Hf Hf O O O Hf Hf Hf O O O O O O Hf Hf Hf O O Hf O O O O O O Hf Ga O Ga Ga O O O O O O O Be Ga O O Be Ga O Ga", "tags": "0001011101010110011000000001011011100000001011011100110001011111101111011222212112112211212122221211222212212112211212122211112221121112111112121111111111111111111", "positions_angstrom": [[1.98, 3.914, 8.216], [7.871, 2.614, 8.334], [5.545, 5.747, 6.838], [5.309, 8.319, 10.761], [4.013, 0.08, 6.258], [9.186, 3.859, 13.601], [4.041, 5.251, 10.982], [0.575, 5.676, 11.765], [9.98, 6.447, 5.456], [8.374, 4.14, 10.367], [4.756, 4.007, 8.606], [8.505, 1.502, 10.612], [0.583, 4.335, 8.946], [7.306, 9.745, 9.95], [6.329, 9.806, 13.542], [0.914, 9.46, 9.196], [7.845, 2.907, 6.719], [10.131, 4.761, 12.671], [2.244, 10.401, 9.888], [8.814, 4.104, 6.198], [8.344, 1.584, 5.884], [6.611, 7.559, 8.515], [1.002, 4.284, 5.802], [5.262, 9.753, 6.874], [1.362, 9.98, 6.682], [8.335, 0.04, 6.406], [10.143, 5.045, 6.297], [10.009, 1.573, 15.207], [5.351, 8.254, 6.25], [4.462, 3.962, 15.151], [9.928, 2.41, 13.834], [2.798, 0.661, 8.51], [10.366, 7.073, 11.453], [8.109, 0.038, 11.161], [4.641, 9.758, 13.294], [9.176, 7.733, 6.095], [5.084, 4.227, 7.036], [10.095, 8.07, 7.391], [2.203, 3.553, 6.628], [0.196, 9.522, 7.747], [6.27, 3.27, 6.468], [4.989, 9.603, 8.461], [2.781, 1.608, 11.453], [9.394, 0.018, 7.661], [7.113, 0.234, 12.455], [4.534, 3.893, 10.225], [2.123, 1.965, 6.323], [3.559, 5.64, 12.507], [9.968, 10.478, 14.945], [5.924, 3.442, 10.924], [6.756, 10.362, 6.745], [8.835, 9.25, 5.477], [4.098, 4.637, 13.653], [3.801, 2.482, 15.32], [10.26, 2.956, 9.118], [2.582, 0.539, 6.91], [6.294, 7.138, 6.968], [3.689, 0.276, 10.878], [7.734, 7.048, 6.287], [3.932, 4.983, 16.319], [6.905, 5.814, 11.664], [7.207, 4.265, 11.492], [7.787, 3.567, 12.822], [1.968, 5.846, 12.574], [1.422, 1.064, 10.697], [10.331, 5.324, 7.899], [3.393, 2.839, 10.643], [0.933, 4.984, 10.351], [8.761, 2.749, 9.651], [2.529, 1.749, 12.987], [3.7, 4.014, 6.22], [6.087, 8.832, 9.42], [3.566, 2.2, 18.035], [1.847, 7.443, 22.016], [5.345, 0.76, 23.544], [0.097, 1.073, 21.717], [5.344, 3.567, 23.482], [2.165, 4.983, 19.355], [8.848, 2.193, 22.011], [5.372, 1.041, 18.296], [8.958, 10.186, 19.616], [1.845, 0.76, 23.539], [3.729, 3.728, 19.434], [8.774, 1.976, 16.209], [5.348, 8.82, 23.49], [5.348, 7.444, 22.02], [2.182, 8.976, 11.014], [0.022, 10.485, 17.661], [3.598, 10.108, 23.115], [1.844, 7.738, 19.95], [0.098, 10.11, 23.113], [9.466, 7.889, 16.68], [3.596, 1.074, 21.724], [8.847, 6.007, 23.541], [5.342, 6.006, 23.544], [7.101, 8.852, 21.539], [1.653, 1.446, 18.155], [0.096, 6.326, 21.722], [8.687, 1.213, 18.229], [9.031, 7.711, 19.676], [1.845, 6.006, 23.537], [3.596, 6.327, 21.721], [1.843, 3.567, 23.476], [7.096, 6.328, 21.728], [5.276, 10.172, 19.741], [3.59, 3.596, 21.526], [0.094, 4.856, 23.106], [5.266, 7.704, 19.96], [0.096, 8.847, 21.536], [7.716, 4.78, 17.514], [0.192, 4.14, 19.457], [3.593, 4.857, 23.108], [5.345, 2.192, 22.015], [8.847, 4.995, 19.686], [5.352, 5.004, 19.223], [7.098, 10.11, 23.12], [7.086, 10.384, 17.953], [1.845, 2.192, 22.008], [7.115, 8.95, 19.407], [1.85, 8.818, 23.485], [8.845, 3.568, 23.48], [0.092, 3.598, 21.523], [0.341, 9.166, 16.149], [4.27, 9.469, 15.497], [0.207, 9.123, 19.398], [6.91, 2.403, 17.871], [7.095, 3.601, 21.529], [7.097, 1.078, 21.73], [8.848, 8.819, 23.493], [0.225, 5.748, 18.091], [1.962, 10.337, 19.392], [7.095, 4.857, 23.112], [7.143, 3.864, 19.346], [3.632, 8.911, 19.288], [8.573, 2.371, 19.874], [8.851, 0.761, 23.541], [8.767, 6.452, 17.983], [1.851, 2.548, 19.884], [5.372, 2.438, 19.893], [3.811, 7.009, 18.079], [10.483, 2.586, 18.224], [3.605, 8.85, 21.534], [6.852, 7.287, 18.23], [8.848, 7.446, 22.021], [2.424, 1.484, 14.749], [6.887, 8.306, 13.326], [0.293, 8.718, 11.018], [1.898, 6.591, 18.406], [6.156, 10.207, 15.098], [9.456, 9.759, 11.521], [6.042, 3.737, 15.244], [1.459, 8.306, 17.637], [8.882, 4.506, 15.031], [2.351, 10.127, 15.241], [4.153, 9.998, 17.492], [4.033, 6.477, 16.536], [3.861, 9.0, 11.819], [4.184, 7.605, 15.559], [1.01, 1.882, 15.913], [5.39, 6.588, 18.824], [7.625, 3.636, 16.054], [4.199, 7.153, 12.676], [6.033, 7.206, 12.227]]}, "structure_after_r2SCAN": {"cell_angstrom": [10.5, 10.5, 29.0], "elements": "O O O O O Si O Si O O O O Si O Si O Si O Si O O O O Si O Si Si Si O Si O O O Si O Si Si O Si Si O O Si O O Si O Si O O O O O O O Si Si O O O O Si O O O O O O Si O O Si O Hf O O O O Hf Hf O O Hf O O Hf O O Hf O Hf O O O O O Hf O Hf O O O O O O O Hf O O O Hf Hf Hf O O Hf O Hf Hf O O O Hf Hf Hf O O O O O O Hf Hf Hf O O Hf O O O O O O Hf Ga O Ga Ga O O O O O O O Be Ga O O Be Ga O Ga", "tags": "0001011101010110011000000001011011100000001011011100110001011111101111011222212112112211212122221211222212212112211212122211112221121112111112121111111111111111111", "positions_angstrom": [[1.98, 3.914, 8.216], [7.871, 2.614, 8.334], [5.545, 5.747, 6.838], [5.365, 8.403, 10.77], [4.013, 0.08, 6.258], [9.19, 4.064, 13.559], [4.062, 5.33, 10.974], [0.629, 5.758, 11.711], [9.98, 6.447, 5.456], [8.361, 4.183, 10.339], [4.756, 4.007, 8.606], [8.525, 1.541, 10.604], [0.583, 4.335, 8.946], [7.359, 9.773, 9.886], [6.393, 9.897, 13.516], [0.914, 9.46, 9.196], [7.845, 2.907, 6.719], [10.094, 4.931, 12.577], [2.268, 10.435, 9.895], [8.814, 4.104, 6.198], [8.344, 1.584, 5.884], [6.611, 7.559, 8.515], [1.002, 4.284, 5.802], [5.262, 9.753, 6.874], [1.362, 9.98, 6.682], [8.335, 0.04, 6.406], [10.143, 5.045, 6.297], [10.169, 1.898, 15.191], [5.351, 8.254, 6.25], [4.574, 4.232, 15.195], [10.015, 2.674, 13.8], [2.798, 0.661, 8.51], [10.466, 7.167, 11.397], [8.137, 0.07, 11.11], [4.703, 9.877, 13.295], [9.176, 7.733, 6.095], [5.084, 4.227, 7.036], [10.095, 8.07, 7.391], [2.203, 3.553, 6.628], [0.196, 9.522, 7.747], [6.27, 3.27, 6.468], [4.989, 9.603, 8.461], [2.801, 1.688, 11.425], [9.394, 0.018, 7.661], [7.131, 0.284, 12.381], [4.539, 3.959, 10.222], [2.123, 1.965, 6.323], [3.599, 5.755, 12.492], [10.124, 10.807, 14.937], [5.918, 3.516, 10.944], [6.756, 10.362, 6.745], [8.835, 9.25, 5.477], [4.2, 4.842, 13.679], [3.934, 2.74, 15.334], [10.26, 2.956, 9.118], [2.582, 0.539, 6.91], [6.294, 7.138, 6.968], [3.719, 0.364, 10.883], [7.734, 7.048, 6.287], [4.038, 5.27, 16.358], [6.915, 5.91, 11.607], [7.209, 4.352, 11.472], [7.787, 3.696, 12.824], [2.0, 5.88, 12.569], [1.441, 1.096, 10.708], [10.331, 5.324, 7.899], [3.375, 2.922, 10.6], [0.972, 5.014, 10.326], [8.756, 2.785, 9.644], [2.595, 1.909, 12.957], [3.7, 4.014, 6.22], [6.121, 8.858, 9.4], [3.797, 2.629, 18.03], [2.089, 7.942, 21.998], [5.586, 1.259, 23.526], [0.338, 1.572, 21.699], [5.585, 4.066, 23.464], [2.376, 5.423, 19.355], [9.089, 2.692, 21.993], [5.592, 1.483, 18.278], [9.193, 10.651, 19.614], [2.086, 1.259, 23.521], [3.952, 4.185, 19.402], [8.976, 2.328, 16.222], [5.59, 9.319, 23.472], [5.59, 7.943, 22.002], [2.242, 9.03, 10.994], [0.252, 10.907, 17.653], [3.839, 10.607, 23.097], [2.083, 8.194, 19.939], [0.34, 10.609, 23.095], [9.674, 8.307, 16.713], [3.838, 1.573, 21.706], [9.089, 6.506, 23.523], [5.584, 6.505, 23.525], [7.342, 9.351, 21.52], [1.886, 1.881, 18.133], [0.338, 6.825, 21.704], [8.938, 1.658, 18.234], [9.252, 8.18, 19.671], [2.087, 6.505, 23.519], [3.838, 6.826, 21.703], [2.085, 4.066, 23.458], [7.338, 6.827, 21.71], [5.488, 10.645, 19.728], [3.832, 4.095, 21.508], [0.336, 5.355, 23.088], [5.493, 8.176, 19.939], [0.338, 9.346, 21.517], [7.942, 5.215, 17.494], [0.396, 4.577, 19.438], [3.834, 5.356, 23.09], [5.587, 2.691, 21.996], [9.058, 5.473, 19.686], [5.582, 5.467, 19.217], [7.34, 10.609, 23.102], [7.313, 10.84, 17.952], [2.087, 2.691, 21.99], [7.34, 9.409, 19.388], [2.092, 9.317, 23.467], [9.087, 4.067, 23.462], [0.333, 4.097, 21.505], [0.554, 9.558, 16.139], [4.407, 9.743, 15.52], [0.429, 9.567, 19.376], [7.144, 2.857, 17.86], [7.336, 4.1, 21.51], [7.338, 1.576, 21.712], [9.09, 9.318, 23.475], [0.438, 6.188, 18.096], [2.191, 10.784, 19.372], [7.336, 5.356, 23.094], [7.367, 4.332, 19.338], [3.848, 9.364, 19.27], [8.842, 2.869, 19.853], [9.093, 1.26, 23.523], [8.97, 6.893, 17.988], [2.085, 2.998, 19.86], [5.612, 2.91, 19.869], [4.037, 7.397, 18.08], [10.727, 3.028, 18.188], [3.847, 9.349, 21.516], [7.067, 7.74, 18.227], [9.09, 7.945, 22.003], [2.569, 1.757, 14.721], [6.921, 8.381, 13.342], [0.332, 8.81, 10.964], [2.114, 7.027, 18.407], [6.29, 10.384, 15.051], [9.472, 9.79, 11.511], [6.152, 4.036, 15.331], [1.693, 8.729, 17.636], [8.93, 4.79, 14.953], [2.488, 10.416, 15.262], [4.366, 10.404, 17.481], [4.201, 6.772, 16.561], [3.923, 9.104, 11.816], [4.328, 7.883, 15.562], [1.173, 2.227, 15.862], [5.604, 7.044, 18.818], [7.758, 3.985, 16.104], [4.209, 7.276, 12.647], [6.065, 7.291, 12.235]]}, "run_times": ["melt and quench of 2 cells with the learned potential PET-MAD, 64 runs (163 atoms): 2,956 to 6,486 s each on 4 vCPUs (AMD EPYC).", "r²SCAN relaxation, 128 runs (163 atoms): 114 to 1,093 s each on 16 vCPUs (AMD EPYC, Intel Xeon).", "HSE06 single point, 4 runs (163 atoms): 380 to 1,127 s each on 16 vCPUs (AMD EPYC, Intel Xeon)."]}